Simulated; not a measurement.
{"material": "amorphous SiO₂/largely crystalline HfO₂ with an oxide layer of 75% Te and 25% Ga", "family": "dipole layers between amorphous silica and largely crystalline hafnia", "design": {"dopant": "Ga", "codopant": "Te", "share": 75}, "added_cations_1e14_per_cm2": {"Ga": 1.81, "Te": 5.44}, "method": "Learned potentials made this structure. NEP89 quenched the two films, and PET-MAD relaxed them, and then, with every mass set to 25 u, melted the middle of the stack at 5000 K, held it at 3200 K for 4.5 ps, cooled it to 1400 K in 9 ps and then to 100 K, and relaxed it. r²SCAN at 500 eV (PAW, Γ point, dipole correction) then relaxed it for up to 12 steps, towards 0.12 eV/Å. Atoms tagged 0 stayed where the potentials put them, and those tagged 2 moved as one body. The undoped stacks' and crystalline oxides' values were calculated beforehand in the DFT code, with the same PAW files. A threshold shift is the vacuum step of a blank, which is the same stack with a layer of HfO₂, less this stack's.", "check_against_measurements": "This method missed its check: for six elements, differences between mean shifts were 0.32 V off, where 0.25 was allowed and predicting no change gives 0.44. That supports a large change's direction, and not its size. The other quantities are unchecked. No measured shift was compared for Ga. No measured shift was compared for Te.", "limits": "There is no silicon channel, gate metal or fixed charge, and the layer was put at the interface by hand. The potentials have no explicit long-range electrostatics. PET-MAD's energies favour large dipoles more than r²SCAN's do, so it probably exaggerates differences between layers. The slab's free faces can set its gap. The melt's height is fixed by an assumed volume for each oxide, which the added thickness mostly repeats.", "note": "This is one small glass. Its step scatters from glass to glass by 0.6 to 1.2 V, depending on the layer, so only the mean of many is a prediction. A state's shares are as the DFT code divides it among the atoms, and another division would give other shares.", "zero_of_the_shifts": "The blank only adds HfO₂ to HfO₂, which should shift nothing, yet its vacuum step lies 0.26 ± 0.05 V from that of the stack with no layer, for an unknown cause. So the zero of these shifts is unsure by about that much, and those from the blank were mostly more negative than the measured ones.", "threshold_shift_of_all_cells_V": {"mean": -0.64, "standard_error": 0.068, "cells": 127, "mean_from_the_stack_with_no_layer": -0.374}, "r2SCAN": {"vacuum_step_hafnia_less_silica_eV": -0.522, "slab_gap_eV": 2.945, "highest_filled_state_shares": {"O": 0.94, "Si": 0.0, "Hf": 0.05, "Te": 0.01, "Ga": 0.0}, "lowest_empty_state_shares": {"O": 0.46, "Si": 0.03, "Hf": 0.0, "Te": 0.5, "Ga": 0.0}, "threshold_shift_V": -1.158, "largest_force_left_eV_per_angstrom": 0.112, "dopants": {"Ga": {"effective_coordination_number": 3.98, "oxygen_bond_angstrom": 1.85, "share_of_its_oxygens_on_Si": 0.62, "share_of_its_oxygens_on_Hf": 0.12}, "Te": {"effective_coordination_number": 3.29, "oxygen_bond_angstrom": 1.914, "share_of_its_oxygens_on_Si": 0.4, "share_of_its_oxygens_on_Hf": 0.5}}, "Si_O_Si_bridges": 40, "oxygens_on_one_Si": 16, "O_O_bonds": 0}, "structure_from_the_learned_potentials": {"cell_angstrom": [10.5, 10.5, 30.0], "elements": "O O Si O O Si O Si Si O O O Si O O O O O O O O O O Si O O O O O Si Si O Si Si O O O O Si O O O O Si Si O Si Si Si O O Si Si O Si O O O Si O O O Si O Si O O Si O O O Si O O Hf O O O Hf O Hf O O O O O O Hf O O Hf O O O O O Hf O Hf O Hf O Hf O Hf Hf O Hf Hf Hf O Hf O O Hf O O Hf O Hf O Hf O O O O O O O O Hf Hf O Hf O O O O Hf O Hf O O O Te O O Ga Te Te O Ga O O O O O O Te O O O O Te Te O O", "tags": "10111001000001111011110001100110010111100010001010000010110100100001101012122121121112211211112112221122221222212121212211221221111211122221121211111111111111111111111", "positions_angstrom": [[8.061, 9.346, 11.357], [4.267, 9.809, 8.883], [4.77, 10.078, 13.774], [3.89, 1.831, 17.113], [9.577, 1.529, 15.643], [1.011, 0.326, 6.836], [6.202, 9.382, 6.963], [8.749, 1.878, 14.304], [4.406, 6.244, 7.305], [1.91, 1.123, 5.735], [3.037, 5.492, 7.696], [6.726, 3.792, 5.275], [10.164, 8.204, 6.723], [1.168, 6.503, 10.022], [1.416, 0.423, 12.381], [2.885, 1.22, 10.09], [8.528, 3.531, 11.336], [7.624, 4.59, 7.693], [2.21, 9.248, 10.506], [8.674, 0.631, 13.219], [4.446, 9.006, 14.916], [3.703, 9.766, 12.59], [8.337, 10.475, 7.953], [10.288, 6.881, 9.265], [7.386, 8.302, 9.002], [1.776, 4.002, 9.481], [1.217, 0.932, 16.603], [5.408, 3.419, 7.557], [9.9, 5.67, 8.259], [2.186, 9.455, 12.122], [7.497, 0.084, 12.234], [10.489, 1.35, 7.542], [3.357, 1.663, 6.261], [1.507, 5.104, 10.718], [8.288, 2.269, 6.622], [0.31, 4.662, 11.764], [2.902, 5.15, 11.526], [3.518, 4.746, 14.063], [7.776, 7.943, 10.55], [9.252, 4.658, 5.771], [2.946, 2.609, 7.542], [0.332, 9.541, 6.11], [0.597, 9.54, 14.805], [2.288, 4.052, 7.871], [7.985, 3.82, 6.303], [8.599, 2.178, 9.257], [7.604, 2.601, 10.454], [4.647, 9.438, 7.342], [2.802, 10.227, 9.384], [0.233, 6.815, 6.088], [1.908, 10.267, 8.06], [6.268, 4.406, 8.546], [8.918, 1.454, 7.86], [4.84, 5.424, 5.939], [9.342, 4.274, 12.489], [10.433, 8.205, 8.337], [1.446, 8.191, 12.731], [6.427, 3.571, 9.896], [7.622, 9.087, 7.617], [6.694, 7.042, 11.295], [4.16, 0.255, 6.489], [5.475, 5.844, 8.513], [6.952, 9.628, 17.496], [4.175, 7.852, 7.095], [10.364, 5.351, 6.727], [8.543, 8.26, 6.564], [1.026, 4.237, 6.87], [3.86, 4.265, 12.534], [3.291, 2.689, 12.355], [4.233, 2.712, 5.345], [9.621, 3.111, 13.604], [5.255, 3.833, 5.96], [1.007, 4.184, 20.945], [6.808, 0.753, 24.664], [5.918, 2.54, 20.465], [6.811, 4.252, 24.674], [1.557, 0.751, 24.665], [0.609, 0.892, 21.121], [2.852, 9.493, 24.296], [9.268, 2.482, 18.294], [6.754, 6.11, 20.624], [9.578, 2.501, 22.905], [9.8, 4.53, 16.503], [7.747, 1.365, 20.395], [1.303, 6.482, 14.813], [9.25, 7.753, 24.717], [6.856, 5.999, 22.713], [0.604, 5.921, 16.788], [6.209, 2.988, 18.492], [6.853, 9.503, 22.707], [1.701, 6.171, 20.378], [2.784, 0.234, 20.02], [2.777, 8.101, 20.302], [6.512, 9.63, 19.098], [6.857, 2.509, 22.711], [4.547, 1.069, 14.439], [0.202, 2.764, 16.941], [1.605, 5.997, 22.713], [2.855, 2.497, 24.299], [6.809, 7.754, 24.666], [7.815, 9.472, 20.669], [6.414, 8.241, 16.897], [8.104, 9.499, 24.291], [4.325, 9.495, 22.905], [0.191, 0.751, 23.191], [8.105, 2.499, 24.295], [5.466, 7.757, 21.005], [8.105, 6.0, 24.298], [2.854, 5.995, 24.3], [0.19, 7.75, 23.192], [3.998, 7.747, 24.723], [2.607, 0.517, 17.968], [4.003, 4.245, 24.725], [3.869, 2.693, 19.906], [5.439, 7.747, 23.195], [0.398, 7.672, 21.137], [4.327, 5.997, 22.912], [3.385, 3.797, 18.104], [1.556, 7.747, 24.668], [0.194, 4.25, 23.195], [5.539, 4.385, 21.15], [0.994, 9.438, 20.379], [9.249, 0.747, 24.716], [9.576, 9.501, 22.9], [1.101, 9.536, 18.27], [3.997, 0.742, 24.718], [1.607, 2.507, 22.712], [5.322, 0.589, 21.055], [1.596, 2.362, 18.666], [6.441, 5.915, 18.654], [4.379, 9.311, 20.11], [5.444, 4.249, 23.199], [7.891, 4.073, 20.313], [2.001, 2.378, 20.675], [6.138, 0.304, 16.643], [4.33, 2.5, 22.912], [1.603, 9.498, 22.709], [9.253, 4.248, 24.719], [5.439, 0.747, 23.193], [8.076, 7.531, 20.669], [10.356, 9.837, 16.685], [1.56, 4.25, 24.673], [0.669, 6.263, 18.707], [9.577, 6.0, 22.909], [9.144, 2.65, 20.177], [7.202, 2.244, 14.641], [9.198, 7.135, 10.423], [4.64, 8.343, 16.647], [5.542, 1.903, 15.842], [3.817, 6.698, 14.267], [1.817, 4.189, 16.876], [6.621, 5.822, 12.66], [9.537, 9.75, 19.974], [10.137, 7.742, 16.28], [4.852, 4.539, 16.887], [6.236, 10.059, 13.106], [5.407, 4.456, 12.238], [3.685, 6.837, 16.164], [0.085, 7.823, 14.213], [5.719, 6.504, 14.149], [8.414, 5.457, 13.045], [3.161, 5.283, 19.328], [7.035, 1.309, 11.24], [1.784, 2.007, 11.415], [6.642, 4.531, 17.439], [8.5, 9.902, 17.293], [3.983, 9.413, 18.04]]}, "structure_after_r2SCAN": {"cell_angstrom": [10.5, 10.5, 30.0], "elements": "O O Si O O Si O Si Si O O O Si O O O O O O O O O O Si O O O O O Si Si O Si Si O O O O Si O O O O Si Si O Si Si Si O O Si Si O Si O O O Si O O O Si O Si O O Si O O O Si O O Hf O O O Hf O Hf O O O O O O Hf O O Hf O O O O O Hf O Hf O Hf O Hf O Hf Hf O Hf Hf Hf O Hf O O Hf O O Hf O Hf O Hf O O O O O O O O Hf Hf O Hf O O O O Hf O Hf O O O Te O O Ga Te Te O Ga O O O O O O Te O O O O Te Te O O", "tags": "10111001000001111011110001100110010111100010001010000010110100100001101012122121121112211211112112221122221222212121212211221221111211122221121211111111111111111111111", "positions_angstrom": [[8.228, 9.464, 11.237], [4.267, 9.809, 8.883], [5.061, 10.193, 13.75], [4.37, 1.989, 17.064], [10.033, 1.605, 15.539], [1.011, 0.326, 6.836], [6.202, 9.382, 6.963], [9.136, 1.886, 14.227], [4.406, 6.244, 7.305], [1.91, 1.123, 5.735], [3.037, 5.492, 7.696], [6.726, 3.792, 5.275], [10.164, 8.204, 6.723], [1.218, 6.556, 9.96], [1.721, 0.54, 12.468], [2.916, 1.315, 10.028], [8.654, 3.68, 11.245], [7.624, 4.59, 7.693], [2.305, 9.362, 10.551], [9.013, 0.623, 13.158], [4.664, 9.152, 14.895], [4.013, 9.894, 12.531], [8.337, 10.475, 7.953], [10.288, 6.881, 9.265], [7.386, 8.302, 9.002], [1.821, 4.03, 9.479], [1.723, 1.066, 16.48], [5.408, 3.419, 7.557], [9.9, 5.67, 8.259], [2.469, 9.576, 12.156], [7.752, 0.148, 12.235], [10.489, 1.35, 7.542], [3.357, 1.663, 6.261], [1.618, 5.184, 10.679], [8.288, 2.269, 6.622], [0.447, 4.771, 11.739], [3.035, 5.229, 11.448], [3.694, 4.84, 13.999], [7.843, 8.025, 10.552], [9.252, 4.658, 5.771], [2.946, 2.609, 7.542], [0.332, 9.541, 6.11], [0.932, 9.657, 14.717], [2.288, 4.052, 7.871], [7.985, 3.82, 6.303], [8.599, 2.178, 9.257], [7.69, 2.686, 10.48], [4.647, 9.438, 7.342], [2.825, 10.302, 9.374], [0.233, 6.815, 6.088], [1.908, 10.267, 8.06], [6.268, 4.406, 8.546], [8.918, 1.454, 7.86], [4.84, 5.424, 5.939], [9.5, 4.337, 12.436], [10.433, 8.205, 8.337], [1.788, 8.277, 12.757], [6.465, 3.58, 9.896], [7.622, 9.087, 7.617], [6.791, 7.2, 11.407], [4.16, 0.255, 6.489], [5.475, 5.844, 8.513], [7.367, 9.748, 17.346], [4.175, 7.852, 7.095], [10.364, 5.351, 6.727], [8.543, 8.26, 6.564], [1.026, 4.237, 6.87], [4.029, 4.383, 12.463], [3.516, 2.792, 12.261], [4.233, 2.712, 5.345], [9.909, 3.123, 13.448], [5.255, 3.833, 5.96], [1.501, 4.331, 20.884], [7.434, 0.903, 24.584], [6.291, 2.64, 20.344], [7.437, 4.402, 24.594], [2.183, 0.901, 24.584], [1.131, 1.057, 21.032], [3.478, 9.643, 24.215], [9.802, 2.639, 18.169], [7.436, 6.209, 20.521], [10.204, 2.65, 22.825], [10.318, 4.671, 16.402], [8.176, 1.725, 20.149], [1.676, 6.577, 14.718], [9.876, 7.902, 24.636], [7.482, 6.149, 22.632], [1.117, 6.053, 16.74], [6.638, 3.298, 18.426], [7.479, 9.652, 22.627], [2.219, 6.321, 20.308], [3.291, 0.374, 19.931], [3.301, 8.218, 20.211], [6.985, 9.756, 18.953], [7.483, 2.659, 22.63], [4.922, 1.212, 14.37], [0.723, 2.906, 16.812], [2.231, 6.147, 22.632], [3.481, 2.646, 24.218], [7.435, 7.904, 24.585], [8.265, 9.586, 20.556], [6.793, 8.382, 16.719], [8.73, 9.649, 24.21], [4.951, 9.645, 22.825], [0.817, 0.9, 23.11], [8.731, 2.648, 24.214], [6.08, 7.969, 20.937], [8.731, 6.149, 24.217], [3.48, 6.144, 24.22], [0.816, 7.899, 23.111], [4.624, 7.896, 24.642], [3.087, 0.638, 17.891], [4.629, 4.395, 24.644], [4.327, 2.823, 19.809], [6.065, 7.897, 23.114], [0.934, 7.836, 21.049], [4.953, 6.147, 22.831], [3.875, 3.953, 18.002], [2.182, 7.896, 24.587], [0.82, 4.4, 23.115], [6.218, 4.483, 21.057], [1.468, 9.603, 20.288], [9.875, 0.897, 24.635], [10.202, 9.651, 22.819], [1.55, 9.712, 18.197], [4.623, 0.891, 24.638], [2.233, 2.656, 22.631], [5.886, 0.687, 20.968], [2.076, 2.52, 18.552], [6.757, 6.186, 18.615], [4.893, 9.414, 20.044], [6.07, 4.399, 23.118], [8.701, 4.581, 19.977], [2.465, 2.527, 20.578], [6.582, 0.473, 16.54], [4.956, 2.649, 22.831], [2.229, 9.647, 22.628], [9.879, 4.398, 24.638], [6.065, 0.897, 23.112], [8.663, 7.701, 20.527], [10.8, 10.018, 16.603], [2.186, 4.399, 24.592], [1.176, 6.406, 18.646], [10.203, 6.149, 22.828], [9.624, 2.924, 20.014], [7.605, 2.276, 14.559], [9.219, 7.138, 10.426], [5.001, 8.427, 16.573], [5.964, 2.05, 15.74], [4.054, 6.768, 14.25], [2.325, 4.328, 16.759], [6.805, 5.916, 12.715], [9.995, 9.981, 19.925], [10.629, 7.877, 16.243], [5.3, 4.764, 16.764], [6.554, 10.066, 13.153], [5.571, 4.613, 12.175], [3.91, 6.973, 16.144], [0.424, 7.919, 14.203], [5.948, 6.512, 14.255], [8.576, 5.476, 13.079], [3.656, 5.394, 19.266], [7.208, 1.428, 11.364], [1.954, 2.098, 11.456], [7.056, 4.842, 17.384], [8.923, 9.982, 17.133], [4.432, 9.53, 17.962]]}, "run_times": ["melt and quench of 2 cells with the learned potential PET-MAD, 64 runs (167 atoms): 2,304 to 5,700 s each on 4 vCPUs (AMD EPYC, Intel Xeon).", "r²SCAN relaxation, 128 runs (167 atoms): 124 to 1,288 s each on 16 vCPUs (AMD EPYC, Intel Xeon).", "HSE06 single point, 3 runs (167 atoms): 437 to 602 s each on 16 vCPUs (AMD EPYC)."]}